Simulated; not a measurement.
{"formula": "CsMgF3", "space_group": "Pm-3m", "property": "effective masses", "method": {"name": "r²SCAN without spin–orbit coupling or phonons, as the bare bands' conductivity masses, averaged over each edge's carriers at 300 K", "program": "The DFT code and BoltzTraP2 26.3.1", "known_error": "In our tests against HSE06 with spin–orbit coupling, r²SCAN's mean masses were 8% off for the electrons of 12 semiconductors and 13% off for the holes of nine, which were mostly too light."}, "notes": ["The distance to the next band is the least at one k-point, among the states within 0.1 eV of the edge.", "Spin–orbit coupling splits a degenerate valence top, and in our tests on nine cubic crystals made the holes' density-of-states mass 1.8 times lighter.", "The remaining notes are on the crystal's structure and ground state.", "A real form can lie above another if it is made at high pressure or temperature. DFT can also misrank two forms, as r²SCAN puts rutile above anatase, and hcp Co above bcc.", "The gap of a halide in r²SCAN is typically 25 to 35% too narrow, by our tests."], "caution": "The crystal's structure or ground state is in some doubt; see the notes after the results.", "structure": {"cell": {"a": 4.193}, "sites": [["Cs", "1a", 0, 0, 0], ["Mg", "1b", 0.5, 0.5, 0.5], ["F", "3c", 0, 0.5, 0.5]], "relaxed_in": "r²SCAN", "starting_structure": "a calculated one from the Materials Project"}, "values": {"electron_mass_mₑ": 0.45, "electron_density_of_states_mass_mₑ": 0.45, "effective_density_of_conduction_states_at_300_K_per_cm3": 7.5e+18, "conduction_bottom_at": "Γ", "distance_to_the_next_conduction_band_eV": 1.29, "hole_mass_mₑ": 2.8, "hole_density_of_states_mass_mₑ": 12, "effective_density_of_valence_states_at_300_K_per_cm3": 9.9e+20, "valence_top_at": "Γ", "distance_to_the_next_valence_band_eV": 0.0}, "ground_state": {"method": "r²SCAN", "program": "dft", "energy_above_hull_meV_per_atom": 48, "magnetic_order": "none"}, "notes_on_the_results": {"notes": ["Three bands meet at the valence top.", "The remaining notes are on the crystal's structure and ground state.", "Another structure of this formula, one from Alexandria in space group R-3m, lies 47 meV per atom below the crystal."]}, "run_times": {"this_property": ["r²SCAN single point with band energies, 6 runs (5 atoms, 128 k-points): from 4 s (bands at 10 k-points) to 10 s (bands at 320 k-points) on 4 vCPUs (AMD EPYC), summing to 44 s.", "BoltzTraP2, band interpolation and Boltzmann transport (5 atoms, 7 bands, 462 irreducible k-points): 34 s on 4 vCPUs (AMD EPYC).", "Together these used 5.2 vCPU-minutes."]}}